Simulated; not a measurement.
{"formula": "LiV(PO4)F", "space_group": "P-1", "property": "phonon spectrum", "method": {"name": "harmonic phonons by finite displacements in r²SCAN+U", "program": "The DFT code for the forces and phonopy 4.13 for the interpolation, with our own scripts for the force constants and sums", "known_error": "In our tests of r²SCAN on magnetic insulators, mostly with a U, the highest optical frequency at Γ, without any longitudinal shift, was typically 1% from the measured one and at worst 35% (17 crystals), and the entropy, which lacks the spins' part, up to 22% too low (4)."}, "notes": ["The force constants are from frozen waves at 8 distinct wavevectors, on a superlattice that is at least 10 Å across.", "The LO–TO splitting is from Born charges and ε∞ found by perturbation theory with PBEsol+U, on the crystal as relaxed in PBEsol+U, with a U of 2.4 eV on V, so the longitudinal modes and the highest frequency are less sure than the rest.", "The optical frequencies at Γ are without the shift of the longitudinal modes.", "The sums over the modes are given whether or not the crystal survives to each temperature, and leave out anharmonicity, thermal expansion and the spins' part.", "An instability between the calculated wavevectors could be missed, as could a weak one to a uniform strain.", "The Debye temperature is that of a Debye spectrum with the same mean frequency, and can lie far from the usual one, which rests on the sound waves.", "The dispersion's lines are in the reciprocal axes of the conventional cell, and run from Γ up to the wave that doubles the primitive cell. A point with * is interpolated, which is least sure for the lowest branches, and can make a real mode imaginary. At ζ = 0 the longitudinal modes have their shift for that direction.", "Wavevectors q are in the reciprocal axes of the conventional cell.", "The remaining notes are on the crystal's structure and ground state.", "In our tests on oxides, the gap in r²SCAN with a U missed measured ones by 0.5 eV on average, and was about as often too wide as too narrow.", "r²SCAN+U can choose the wrong magnetic order, or give one to a crystal that really has none."], "caution": "The crystal's structure or ground state is in some doubt; see the notes after the results.", "values": {"has_imaginary_modes": false, "highest_frequency_cm-1": 1194, "optical_frequencies_at_gamma_cm-1": [120, 136, 144, 149, 174, 191, 201, 224, 235, 241, 250, 264, 268, 283, 293, 296, 305, 305, 320, 336, 364, 384, 403, 413, 451, 456, 464, 470, 484, 489, 508, 561, 571, 607, 622, 633, 640, 944, 944, 996, 1014, 1021, 1027, 1058, 1113], "highest_longitudinal_frequency_at_gamma_cm-1": 1177, "frequencies_at_zone_boundary_cm-1": {"q = (1/2, 0, 0)": [76, 97, 116, 125, 142, 151, 189, 195, 199, 201, 207, 232, 242, 257, 264, 270, 278, 280, 289, 305, 316, 328, 331, 362, 398, 408, 410, 441, 457, 473, 483, 498, 499, 512, 561, 590, 594, 626, 636, 653, 969, 977, 991, 1012, 1024, 1063, 1079, 1151], "q = (0, 0, 1/2)": [77, 98, 116, 121, 127, 134, 139, 178, 192, 194, 214, 218, 228, 233, 265, 270, 270, 276, 294, 327, 343, 350, 359, 382, 391, 399, 402, 435, 465, 473, 487, 491, 500, 524, 566, 575, 610, 614, 639, 643, 943, 946, 1013, 1022, 1026, 1032, 1121, 1134], "q = (1/2, 0, 1/2)": [89, 95, 103, 138, 155, 163, 178, 187, 191, 209, 219, 225, 236, 248, 254, 267, 283, 291, 298, 320, 326, 344, 351, 357, 385, 393, 411, 420, 458, 475, 479, 480, 495, 537, 562, 582, 618, 629, 629, 652, 963, 986, 998, 1007, 1026, 1053, 1092, 1125], "q = (0, 1/2, 0)": [98, 114, 128, 135, 152, 154, 176, 186, 193, 201, 207, 214, 239, 248, 253, 262, 274, 284, 285, 307, 308, 330, 350, 365, 396, 414, 423, 442, 467, 475, 481, 496, 499, 499, 567, 585, 601, 615, 629, 669, 939, 951, 997, 1016, 1030, 1063, 1071, 1185], "q = (0, 1/2, 1/2)": [99, 109, 129, 129, 148, 165, 186, 187, 197, 202, 214, 220, 222, 238, 262, 263, 274, 281, 283, 295, 327, 335, 357, 378, 390, 403, 406, 419, 461, 474, 479, 495, 515, 516, 549, 589, 615, 627, 637, 658, 940, 952, 992, 1022, 1025, 1043, 1076, 1193], "q = (1/2, 1/2, 1/2)": [112, 128, 145, 160, 162, 182, 183, 188, 194, 213, 223, 229, 235, 239, 252, 268, 268, 284, 293, 319, 320, 336, 356, 362, 382, 389, 416, 420, 449, 463, 480, 484, 509, 536, 577, 586, 603, 605, 632, 655, 968, 969, 998, 999, 1030, 1062, 1102, 1157], "q = (1/2, 1/2, 0)": [120, 129, 139, 154, 167, 167, 186, 194, 206, 212, 223, 230, 241, 244, 256, 267, 270, 277, 285, 291, 316, 334, 334, 369, 391, 402, 419, 435, 449, 470, 473, 488, 507, 537, 553, 598, 607, 614, 634, 647, 966, 968, 1001, 1001, 1033, 1067, 1078, 1173]}, "dispersion_cm-1": {"(ζ, 0, 0)": {"ζ = 0": [0, 0, 0, 120, 136, 145, 150, 174, 191, 201, 224, 235, 241, 251, 263, 278, 283, 293, 296, 305, 309, 325, 336, 378, 394, 403, 438, 451, 460, 464, 483, 484, 505, 532, 568, 571, 607, 625, 633, 641, 944, 964, 1014, 1014, 1027, 1047, 1113, 1143], "ζ = 1/4*": [50, 71, 99, 122, 143, 152, 172, 183, 197, 211, 215, 217, 238, 241, 262, 274, 281, 285, 292, 300, 324, 330, 352, 364, 382, 406, 431, 438, 458, 478, 479, 491, 506, 523, 556, 577, 604, 627, 635, 648, 959, 968, 1005, 1016, 1023, 1052, 1096, 1148], "ζ = 1/2": [76, 97, 116, 125, 142, 151, 189, 195, 199, 201, 207, 232, 242, 257, 264, 270, 278, 280, 289, 305, 316, 328, 331, 362, 398, 408, 410, 441, 457, 473, 483, 498, 499, 512, 561, 590, 594, 626, 636, 653, 969, 977, 991, 1012, 1024, 1063, 1079, 1151]}, "(0, ζ, 0)": {"ζ = 0": [0, 0, 0, 120, 136, 144, 152, 174, 191, 201, 224, 235, 241, 258, 263, 276, 283, 293, 297, 305, 311, 322, 336, 371, 403, 413, 434, 451, 457, 464, 477, 484, 503, 538, 566, 571, 607, 625, 633, 642, 944, 945, 1014, 1020, 1027, 1038, 1113, 1152], "ζ = 1/4*": [60, 73, 126, 135, 139, 150, 167, 174, 193, 196, 206, 230, 235, 248, 260, 266, 278, 283, 290, 300, 315, 334, 350, 367, 395, 418, 426, 444, 468, 472, 476, 490, 499, 515, 567, 577, 602, 622, 630, 658, 940, 949, 1004, 1020, 1028, 1052, 1087, 1173], "ζ = 1/2": [98, 114, 128, 135, 152, 154, 176, 186, 193, 201, 207, 214, 239, 248, 253, 262, 274, 284, 285, 307, 308, 330, 350, 365, 396, 414, 423, 442, 467, 475, 481, 496, 499, 499, 567, 585, 601, 615, 629, 669, 939, 951, 997, 1016, 1030, 1063, 1071, 1185]}, "(0, 0, ζ)": {"ζ = 0": [0, 0, 0, 120, 136, 146, 153, 174, 196, 201, 224, 237, 243, 260, 263, 271, 283, 293, 296, 305, 308, 336, 343, 375, 402, 403, 413, 451, 457, 464, 480, 484, 505, 537, 571, 573, 607, 622, 633, 644, 944, 945, 1014, 1021, 1027, 1033, 1113, 1131], "ζ = 1/4*": [52, 58, 80, 122, 132, 143, 148, 177, 192, 200, 220, 224, 234, 246, 265, 266, 281, 283, 291, 318, 334, 340, 352, 371, 398, 404, 413, 440, 459, 472, 479, 490, 504, 531, 568, 574, 608, 618, 636, 644, 944, 946, 1014, 1023, 1025, 1033, 1117, 1133], "ζ = 1/2": [77, 98, 116, 121, 127, 134, 139, 178, 192, 194, 214, 218, 228, 233, 265, 270, 270, 276, 294, 327, 343, 350, 359, 382, 391, 399, 402, 435, 465, 473, 487, 491, 500, 524, 566, 575, 610, 614, 639, 643, 943, 946, 1013, 1022, 1026, 1032, 1121, 1134]}}, "density_of_states": {"bin_width_cm-1": 100, "percent_of_modes": [2, 16, 21, 13, 14, 8, 8, 0, 0, 6, 8, 3]}, "mean_frequency_cm-1": 458, "mean_frequency_by_element_cm-1": {"Li": 324, "V": 313, "P": 642, "O": 515, "F": 325}, "debye_temperature_of_the_mean_frequency_K": 878, "widest_gap_cm-1": 269, "branch_groups": [{"branches": 40, "range_cm-1": [0, 669], "kinetic_energy_percent": {"O": 46, "F": 15, "Li": 15, "V": 15}}, {"branches": 8, "range_cm-1": [938, 1194], "kinetic_energy_percent": {"O": 69, "P": 30}}], "zero_point_energy_meV_per_atom": 85.2, "vibrational_free_energy_meV_per_atom": {"50 K": 85, "100 K": 84, "200 K": 78, "298 K": 65, "600 K": -8, "1000 K": -156}, "vibrational_entropy_J_per_K_mol_atoms": {"50 K": 0.6, "100 K": 3.1, "200 K": 9.7, "298 K": 15.7, "600 K": 29.5, "1000 K": 41.3}, "isochoric_heat_capacity_J_per_K_mol_atoms": {"50 K": 1.7, "100 K": 6.1, "200 K": 13.1, "298 K": 17.0, "600 K": 22.0, "1000 K": 23.8}, "isochoric_specific_heat_at_298_K_J_per_g_K": 0.792, "mean_on_site_force_constant_N_per_m": {"Li": 51, "V": 365, "P": 990, "O": 347, "F": 139}, "rms_displacement_along_one_axis_at_298_K_Å": {"Li": 0.139, "V": 0.066, "P": 0.066, "O": 0.089, "F": 0.089}, "rms_displacement_along_one_axis_at_0_K_Å": {"Li": 0.095, "V": 0.038, "P": 0.039, "O": 0.057, "F": 0.058}, "rms_displacement_by_axis_at_298_K_Å": {"Li": {"a": 0.123, "b": 0.115, "c": 0.177}, "V": {"a": 0.068, "b": 0.062, "c": 0.066}, "P": {"a": 0.061, "b": 0.061, "c": 0.076}, "O": {"a": 0.083, "b": 0.083, "c": 0.099}, "F": {"a": 0.092, "b": 0.092, "c": 0.074}}}, "structure": {"cell": {"a": 5.157, "b": 5.307, "c": 7.282, "alpha": 106.8, "beta": 108.91, "gamma": 97.96}, "sites": [["Li", "2i", 0.268, 0.6173, 0.1886], ["V", "1a", 0, 0, 0], ["V", "1b", 0, 0, 0.5], ["P", "2i", 0.3217, 0.6403, 0.7648], ["O", "2i", 0.1236, 0.6623, 0.8878], ["O", "2i", 0.2487, 0.7847, 0.6096], ["O", "2i", 0.3101, 0.3405, 0.6581], ["O", "2i", 0.3685, 0.2424, 0.0782], ["F", "2i", 0.1357, 0.9297, 0.2649]], "relaxed_in": "r²SCAN+U (U = 1 eV on V)", "starting_structure": "a calculated one from the Materials Project"}, "ground_state": {"method": "r²SCAN+U", "program": "dft", "energy_above_hull_meV_per_atom": 0, "magnetic_order": "ferromagnetic", "kind_of_order_is_decided_in_this_method": false}, "notes_on_the_results": {"notes": ["The zone's boundary is listed only where a wave doubles the cell. The softest mode there has 37% of its kinetic energy on V, 34% on O and 13% on F.", "The forces are those of its calculated ferromagnetic order at 0 K.", "The remaining notes are on the crystal's structure and ground state.", "The magnetic order is undecided, since the lowest states are too close to rank with confidence.", "The gap depends on the order: in r²SCAN+U and on the same k-points, another state, with opposed spins and no net moment, has a gap that is 0.29 eV wider."]}, "run_times": {"this_property": ["r²SCAN+U single point, 232 runs (spin-polarised): from 15 s (16 atoms, 144 k-points) to 1.7 min (32 atoms, 72 k-points) on 16 vCPUs (AMD EPYC), summing to 3.3 h.", "PBEsol+U single point, 4 runs (16 atoms, spin-polarised): from 10 s (40 k-points, light settings) to 21 s (60 k-points) on 4 vCPUs (AMD EPYC), summing to 57 s.", "PBEsol+U single point (16 atoms, 245 k-points, spin-polarised): 21 s on 16 vCPUs (AMD EPYC).", "PBEsol+U search for the lowest filling of the orbitals, 2 runs (16 atoms, 18 k-points, spin-polarised, light settings): 9 to 32 s each on 4 vCPUs (AMD EPYC).", "PBEsol+U relaxation (16 atoms, 60 k-points, spin-polarised, 6 steps): 10 s on 16 vCPUs (AMD EPYC).", "PBEsol+U single point with band energies, 3 runs (16 atoms, 245 k-points, spin-polarised): from 19 s (bands at 188 k-points) to 25 s (bands at 15 k-points) on 16 vCPUs, summing to 66 s.", "PBEsol+U DFPT permittivity and Born charges with their ground state (16 atoms, 84 k-points, further k-points of its own for the field's response, spin-polarised): 77 s on 16 vCPUs (AMD EPYC).", "phonopy, phonon spectrum and thermal properties from given force constants (16 atoms): 9 s on 4 vCPUs (AMD EPYC).", "phonopy, phonon density of states from given force constants (16 atoms): 5 s on 4 vCPUs (AMD EPYC).", "phonopy, phonon dispersion from given force constants (16 atoms): 2 s on 4 vCPUs (AMD EPYC).", "Together these used 54 vCPU-hours."]}}